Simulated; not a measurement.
{"formula": "CuGa2GeO6", "space_group": "P1", "property": "effective masses", "method": {"name": "r²SCAN without spin–orbit coupling or phonons, as the bare bands' conductivity masses, averaged over each edge's carriers at 300 K", "program": "The DFT code and BoltzTraP2 26.3.1"}, "notes": ["A carrier's mass is the harmonic mean over directions.", "The distance to the next band is the least at one k-point, among the states within 0.1 eV of the edge.", "A density-of-states mass is that of one band with both spins which would hold as many carriers.", "The moments are held in their order, which a real crystal may have lost at 300 K. Another order, even of nearly the same energy, can halve or double a heavy mass.", "Coordinates of k are in the reciprocal axes of the conventional cell.", "The remaining notes are on the crystal's structure and ground state.", "r²SCAN can choose the wrong magnetic order, or give one to a crystal that really has none."], "caution": "Some of these results are doubtful; see the notes after them.", "values": {"electron_mass_mₑ": 4.0, "electron_masses_by_direction_mₑ": {"at 9° from [110]": 2.1, "at 17° from [10−1]": 4.3, "at 23° from the normal to the ac plane": 30}, "electron_density_of_states_mass_mₑ": 5.4, "effective_density_of_conduction_states_at_300_K_per_cm3": 3.2e+20, "conduction_bottom_at": "near k = (0.25, 0.26, 0.52)", "distance_to_the_next_conduction_band_of_its_spin_eV": 2.64, "distance_to_the_conduction_bottom_of_the_other_spin_eV": 1.03, "hole_mass_mₑ": 6.4, "hole_masses_by_direction_mₑ": {"at 12° from the normal to the ac plane": 3.5, "at 12° from [10−1]": 8.6, "at 3° from [101]": 14}, "hole_density_of_states_mass_mₑ": 4.7, "effective_density_of_valence_states_at_300_K_per_cm3": 2.5e+20, "valence_top_at": "Γ", "distance_to_the_next_valence_band_of_its_spin_eV": 1.02, "distance_to_the_valence_top_of_the_other_spin_eV": 0.5}, "structure": {"cell": {"a": 4.879, "b": 5.022, "c": 5.213, "alpha": 63.63, "beta": 89.81, "gamma": 61.82}, "sites": [["Cu", "1a", 0, 0, 0], ["Ga", "1a", 0.2104, 0.5685, 0.629], ["Ga", "1a", 0.732, 0.5448, 0.1474], ["Ge", "1a", 0.5086, 0.9803, 0.5286], ["O", "1a", 0.1252, 0.0884, 0.3163], ["O", "1a", 0.3, 0.1045, 0.8032], ["O", "1a", 0.4506, 0.4206, 0.3499], ["O", "1a", 0.5753, 0.5333, 0.8003], ["O", "1a", 0.7937, 0.7896, 0.3211], ["O", "1a", 0.906, 0.7778, 0.8173]], "relaxed_in": "r²SCAN", "starting_structure": "a calculated one from the Alexandria database"}, "ground_state": {"method": "r²SCAN", "program": "dft", "energy_above_hull_meV_per_atom": 63, "magnetic_order": "ferromagnetic", "kind_of_order_is_decided_in_this_method": false}, "notes_on_the_results": {"notes": ["The gap of these bands, 1.03 eV, is well under HSE06's, 3.68, but HSE06 can overstate the gaps of such compounds, so either may be the nearer.", "The remaining notes are on the crystal's structure and ground state.", "The crystal's relaxation began in space group R3 with 10 atoms in the primitive cell, and didn't keep that symmetry.", "The magnetic order is undecided, since the lowest states are too close to rank with confidence.", "Without a U, the gap in r²SCAN of a compound with moments on an open d shell can be several times too narrow."], "on_the_method": {"known_error": "We have no test on magnets or on bands as narrow as its electrons' and holes', whose masses depend strongly on the functional, and whose real carriers often hop as small polarons."}}, "run_times": {"this_property": ["r²SCAN single point with band energies, 5 runs (10 atoms, 432 k-points, spin-polarised): from 51 s to 91 s (both of those: bands at 320 k-points) on 16 vCPUs (Intel Xeon), summing to 5.4 min.", "BoltzTraP2, band interpolation and Boltzmann transport (10 atoms, 2 bands, 554 irreducible k-points): 6 s on 4 vCPUs (AMD EPYC).", "Together these used 87 vCPU-minutes."]}}